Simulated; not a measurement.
{"formula": "Tl2Cu(CO3)2", "space_group": "P2_1/c", "property": "effective masses", "method": {"name": "r²SCAN without spin–orbit coupling or phonons, as the bare bands' conductivity masses, averaged over each edge's carriers at 300 K", "program": "The DFT code and BoltzTraP2 26.3.1"}, "notes": ["A carrier's mass is the harmonic mean over directions.", "The distance to the next band is the least at one k-point, among the states within 0.1 eV of the edge.", "The moments are held in their order, which a real crystal may have lost at 300 K. Another order, even of nearly the same energy, can halve or double a heavy mass.", "Values are capped at 50 mₑ. A heavier mass is only rough, and the interpolation's noise can make it far too light.", "Coordinates of k are in the reciprocal axes of the conventional cell.", "The remaining notes are on the crystal's structure and ground state.", "r²SCAN can choose the wrong magnetic order, or give one to a crystal that really has none."], "caution": "Some of these results are doubtful; see the notes after them.", "structure": {"cell": {"a": 7.56, "b": 9.843, "c": 9.135, "beta": 111.18}, "sites": [["Tl", "4e", 0.119, 0.2048, 0.0161], ["Tl", "4e", 0.2649, 0.6094, 0.3528], ["Cu", "4e", 0.4614, 0.1073, 0.4223], ["C", "4e", 0.1394, 0.5492, 0.908], ["C", "4e", 0.4784, 0.1177, 0.7492], ["O", "4e", 0.0323, 0.0865, 0.6499], ["O", "4e", 0.1902, 0.0659, 0.3644], ["O", "4e", 0.2625, 0.6269, 0.0091], ["O", "4e", 0.438, 0.1723, 0.8587], ["O", "4e", 0.4599, 0.1863, 0.6234], ["O", "4e", 0.4631, 0.0072, 0.2359]], "relaxed_in": "r²SCAN", "starting_structure": "a measured one from the Crystallography Open Database"}, "values": {"electron_mass_mₑ": 36, "electron_masses_by_direction_mₑ": {"at 15° from [10−1]": 22, "at 3° from [101]": 40, "along b": "over 50"}, "electron_density_of_states_mass_mₑ": 15, "effective_density_of_conduction_states_at_300_K_per_cm3": 1.5e+21, "conduction_bottom_at": "Γ", "distance_to_the_next_conduction_band_of_its_spin_eV": 0.0, "hole_mass_mₑ": 3.9, "hole_masses_by_direction_mₑ": {"along b": 2.2, "at 2° from c": 3.2, "at 2° from the normal to the bc plane": "over 50"}, "hole_density_of_states_mass_mₑ": 4.6, "effective_density_of_valence_states_at_300_K_per_cm3": 2.4e+20, "valence_top_at": "zone-boundary point k = (0.5, 0, 0)", "distance_to_the_next_valence_band_of_its_spin_eV": 0.09}, "ground_state": {"method": "r²SCAN", "program": "dft", "energy_above_hull_meV_per_atom": 0, "magnetic_order": "antiferromagnetic"}, "notes_on_the_results": {"notes": ["Electrons, whose edge lies at Γ: 22.2 mₑ at 15° from [10−1], 39.5 at 3° from [101] and 72 along b, with a harmonic mean of 35.6. Their density-of-states mass, with all bands and valleys, is 15.1 mₑ. At the edge's own wavevector, the next band of its spin lies 0.03 eV higher. Among the states within 0.1 eV of the edge, that vertical distance falls to zero.", "Holes, whose edge lies at the zone-boundary point k = (0.5, 0, 0): 2.23 mₑ along b, 3.25 at 2° from c and 69 at 2° from the normal to the bc plane, with a harmonic mean of 3.89. Their density-of-states mass, with all bands and valleys, is 4.57 mₑ. At the edge's own wavevector, the next band of its spin lies 0.21 eV lower. Among the states within 0.1 eV of the edge, that vertical distance falls to about 0.09 eV.", "HSE06 puts the valence top at Γ, so the holes' masses may differ from these.", "The gap of these bands, 1.37 eV, is well under HSE06's, 3.26, but HSE06 can overstate the gaps of such compounds, so either may be the nearer.", "The remaining notes are on the crystal's structure and ground state.", "Without a U, the gap in r²SCAN of a compound with moments on an open d shell can be several times too narrow."], "on_the_method": {"known_error": "We have no test on magnets or on bands as narrow as its electrons' and holes', whose masses depend strongly on the functional, and whose real carriers often hop as small polarons."}}, "run_times": {"this_property": ["r²SCAN single point with band energies, 5 runs (44 atoms, 72 k-points, spin-polarised): from 1.8 min (bands at 32 k-points) to 8.9 min (bands at 320 k-points) on 16 vCPUs (AMD EPYC), summing to 28 min.", "BoltzTraP2, band interpolation and Boltzmann transport (44 atoms, 12 bands, 326 irreducible k-points): 5 s on 4 vCPUs (AMD EPYC).", "Together these used 7.4 vCPU-hours."]}}